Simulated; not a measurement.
{"series": "Guests making the same hops into vacancies of amorphous Co₅₅W₄₅: hop 4, between sites of Co", "what_changes": "the guest", "about": "These values are gathered from the members' own records, and the series may have further members that aren't given here. A pair of members is compared in the methods that have both. The methods disagree on it if two put it in opposite orders, each by more than any stated margin, and it's otherwise too close to tell if one is within that margin. Signs are counted likewise. A percentage is null where the mean size is within the margin. Agreement between methods doesn't show that they're right.", "quantities": [{"quantity": "the energy of putting the guest on that site, against both elements, in eV", "methods_and_checks": ["Plane-wave PAW DFT, on paths that a learned potential proposed, in cells of 100 to 120 atoms that learned potentials quenched. The other methods are single points on them, and PBEsol's and RPBE's are scaled to their own volumes. This missed its check. In 14 cases in glasses of metals alone, changes between guests in the main method's mean activation over the host's own atom were set against those in measured activation energies of diffusion (Hahn et al., 1987; Dörner and Mehrer, 1991; Sharma et al., 1994; Faupel et al., 2003). They were off by a mean of 0.28 eV, or 99% of their measured size, and 3 of the 6 over 0.3 eV had the right sign. No barrier, binding, substitution energy or vacancy's energy was checked by itself. Sites differ, and one guest's barriers in one host scatter by a median 60% of their mean."], "members": [{"member": "Li"}, {"member": "Be"}, {"member": "B"}, {"member": "Na"}, {"member": "Mg"}, {"member": "Al"}, {"member": "Si"}, {"member": "P"}, {"member": "K"}, {"member": "Ti"}, {"member": "V"}, {"member": "Cr"}, {"member": "Mn"}, {"member": "Fe"}, {"member": "Ni"}, {"member": "Cu"}, {"member": "Zn"}, {"member": "Ga"}, {"member": "Ge"}, {"member": "Y"}, {"member": "Zr"}, {"member": "Nb"}, {"member": "Mo"}, {"member": "Ru"}, {"member": "Rh"}, {"member": "Pd"}, {"member": "Ag"}, {"member": "In"}, {"member": "Sn"}, {"member": "Sb"}, {"member": "La"}, {"member": "Hf"}, {"member": "Ta"}, {"member": "W"}, {"member": "Re"}, {"member": "Ir"}, {"member": "Pt"}, {"member": "Au"}, {"member": "Bi"}]}, {"quantity": "the guest's binding to the vacancy, positive where they attract, in eV", "methods_and_checks": ["Plane-wave PAW DFT, on paths that a learned potential proposed, in cells of 100 to 120 atoms that learned potentials quenched. The other methods are single points on them, and PBEsol's and RPBE's are scaled to their own volumes. This missed its check. In 14 cases in glasses of metals alone, changes between guests in the main method's mean activation over the host's own atom were set against those in measured activation energies of diffusion (Hahn et al., 1987; Dörner and Mehrer, 1991; Sharma et al., 1994; Faupel et al., 2003). They were off by a mean of 0.28 eV, or 99% of their measured size, and 3 of the 6 over 0.3 eV had the right sign. No barrier, binding, substitution energy or vacancy's energy was checked by itself. Sites differ, and one guest's barriers in one host scatter by a median 60% of their mean."], "members": [{"member": "Li"}, {"member": "Be"}, {"member": "B"}, {"member": "Na"}, {"member": "Mg"}, {"member": "Al"}, {"member": "Si"}, {"member": "P"}, {"member": "K"}, {"member": "Ti"}, {"member": "V"}, {"member": "Cr"}, {"member": "Mn"}, {"member": "Fe"}, {"member": "Ni"}, {"member": "Cu"}, {"member": "Zn"}, {"member": "Ga"}, {"member": "Ge"}, {"member": "Y"}, {"member": "Zr"}, {"member": "Nb"}, {"member": "Mo"}, {"member": "Ru"}, {"member": "Rh"}, {"member": "Pd"}, {"member": "Ag"}, {"member": "In"}, {"member": "Sn"}, {"member": "Sb"}, {"member": "La"}, {"member": "Hf"}, {"member": "Ta"}, {"member": "W"}, {"member": "Re"}, {"member": "Ir"}, {"member": "Pt"}, {"member": "Au"}, {"member": "Bi"}]}, {"quantity": "the hop's barrier, in eV", "methods_and_checks": ["Plane-wave PAW DFT, on paths that a learned potential proposed, in cells of 100 to 120 atoms that learned potentials quenched. The other methods are single points on them, and PBEsol's and RPBE's are scaled to their own volumes. This missed its check. In 14 cases in glasses of metals alone, changes between guests in the main method's mean activation over the host's own atom were set against those in measured activation energies of diffusion (Hahn et al., 1987; Dörner and Mehrer, 1991; Sharma et al., 1994; Faupel et al., 2003). They were off by a mean of 0.28 eV, or 99% of their measured size, and 3 of the 6 over 0.3 eV had the right sign. No barrier, binding, substitution energy or vacancy's energy was checked by itself. Sites differ, and one guest's barriers in one host scatter by a median 60% of their mean."]}, {"quantity": "the energy of forming the vacancy beside the guest and making the hop, over that for the host's own atom, in eV", "methods_and_checks": ["Plane-wave PAW DFT, on paths that a learned potential proposed, in cells of 100 to 120 atoms that learned potentials quenched. The other methods are single points on them, and PBEsol's and RPBE's are scaled to their own volumes. This missed its check. In 14 cases in glasses of metals alone, changes between guests in the main method's mean activation over the host's own atom were set against those in measured activation energies of diffusion (Hahn et al., 1987; Dörner and Mehrer, 1991; Sharma et al., 1994; Faupel et al., 2003). They were off by a mean of 0.28 eV, or 99% of their measured size, and 3 of the 6 over 0.3 eV had the right sign. No barrier, binding, substitution energy or vacancy's energy was checked by itself. Sites differ, and one guest's barriers in one host scatter by a median 60% of their mean."]}]}